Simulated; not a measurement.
{"formula": "C4H12N14O2", "space_group": "P2_1/c", "property": "band gap under pressure", "method": {"name": "r²SCAN+rVV10, from cells of slightly less and more volume with the shape and atoms relaxed, at 0 K", "program": "dft", "known_error": "In our tests of r²SCAN on nine mostly stiff crystals without moments, the gap's dE/d ln V was on average 1.0 eV from the measured one and its dE/dP 7 meV per GPa, though a soft crystal's error per GPa can be many times that."}, "notes": ["Its molecules, chains or layers are only weakly bound to one another, so the modulus, and any slope per GPa, is rough.", "The remaining notes are on the crystal's structure and ground state.", "In a crystal of molecules, the gap in r²SCAN+rVV10 was typically 35 to 45% narrower than by G₀W₀ in our tests."], "caution": "Some of these results are doubtful; see the notes after them.", "values": {"gap_slope_with_pressure_meV_per_GPa": -31.1, "gap_slope_with_log_volume_eV": 0.57, "least_direct_gap_slope_with_log_volume_eV": null, "hydrostatic_bulk_modulus_GPa": 18.3}, "structure": {"cell": {"a": 3.471, "b": 17.162, "c": 9.432, "beta": 98.93}, "sites": [["C", "4e", 0.0154, 0.0234, 0.4385], ["C", "4e", 0.4707, 0.168, 0.9202], ["H", "4e", 0.2226, 0.1709, 0.7111], ["H", "4e", 0.2335, 0.26, 0.803], ["H", "4e", 0.294, 0.6837, 0.3726], ["H", "4e", 0.2824, 0.5695, 0.4928], ["H", "4e", 0.4754, 0.7312, 0.963], ["H", "4e", 0.4402, 0.0593, 0.8326], ["O", "4e", 0.3804, 0.1306, 0.5514], ["N", "4e", 0.0288, 0.5679, 0.2748], ["N", "4e", 0.162, 0.121, 0.3085], ["N", "4e", 0.1236, 0.5077, 0.1988], ["N", "4e", 0.1941, 0.0939, 0.4433], ["N", "4e", 0.262, 0.2011, 0.8055], ["N", "4e", 0.3984, 0.7113, 0.4649], ["N", "4e", 0.4529, 0.5923, 0.5799]], "relaxed_in": "r²SCAN+rVV10", "starting_structure": "a measured one from the Crystallography Open Database"}, "ground_state": {"method": "r²SCAN+rVV10", "program": "dft", "energy_above_hull_meV_per_atom": 236, "band_gap_eV": 3.53, "magnetic_order": "none"}, "notes_on_the_results": {"notes": ["With 2% less and more volume (steps of 0.02 in ln V), and the shape and atoms relaxed, the pressure changes by +0.40 and −0.33 GPa, which is a bulk modulus of 18.3 GPa. Each 1% of volume changes a by 0.66%, b by 0.15% and c by 0.22%, and the angles too.", "The r²SCAN+rVV10 gap changes by −12 meV when squeezed and by +10 meV when stretched, so dE/d ln V is 0.57 eV and dE/dP is −31.1 meV per GPa.", "The least direct gap changes by −6 meV when squeezed and by −22 meV when stretched. Those make no single slope. The squeezed side alone gives a dE/d ln V of 0.28 eV and the stretched side −1.10, and neither counts as a result.", "A slope of under 1 eV in the volume is within the method's error, so even its sign is unsure.", "The remaining notes are on the crystal's structure and ground state.", "Its volume ends 5% smaller than in the measured structure from which it began. The calculation leaves out thermal and zero-point expansion."]}, "run_times": {"this_property": ["r²SCAN+rVV10 relaxation in a fixed cell, 9 runs (64 atoms, 88 k-points): from 29 s (1 step) to 3.6 min (9 steps) on 16 vCPUs (AMD EPYC), summing to 19 min.", "r²SCAN+rVV10 single point with band energies, 3 runs (64 atoms, 20 k-points): from 16 s (bands at 35 k-points) to 31 s (bands at 39 k-points) on 16 vCPUs (AMD EPYC), summing to 68 s.", "Together these used 5.3 vCPU-hours."]}}